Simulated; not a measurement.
{"formula": "MnIrZn2", "space_group": "P4/mmm", "property": "magnetic ground state among collinear orders", "method": {"name": "r²SCAN", "program": "dft", "known_error": "On metals of V to Ni other than oxides and halides in our tests, it told rightly whether a magnet has a net moment or is an antiferromagnet in 82 of 96, made strong magnets' net moments 14% too large on average, and gave moments to 13 of 22 that have no magnetic order. Its competing phases and elements may have used any of our builds. Put on one zero, their energies agreed within 0.13 meV per atom in nine of ten, but about one magnetic run in fifty ended in another state."}, "notes": ["The moments are spins alone, and a site's is that within a sphere whose radius is about 0.4 of its atom's shortest bond.", "The values with spin–orbit coupling rest on a further run, with no atom moved and the spins started along c. All the others leave it out.", "Plain r²SCAN's moments in the antiferromagnetic metals that we tested were about right where the measured ones are large, but 1 to 2 μB too high where those are about 2 μB or less. Plain r²SCAN also gives moments, small or large, to many metals that have no magnetic order."], "caution": "Some of these results are doubtful; see the notes after them.", "structure": {"cell": {"a": 3.811, "c": 3.798}, "sites": [["Mn", "1a", 0, 0, 0], ["Ir", "1c", 0.5, 0.5, 0], ["Zn", "2e", 0, 0.5, 0.5]], "relaxed_in": "r²SCAN", "starting_structure": "a calculated one from the Alexandria database"}, "values": {"magnetic_order": "antiferromagnetic", "kind_of_order_is_decided_in_this_method": true, "net_moment_μB_per_formula_unit": 0.0, "site_moments_μB": {"Mn": [3.8, -3.8]}, "with_spin_orbit": {"sizes_of_spin_moments_μB": {"Mn": 3.78}}, "without_it_on_the_same_k_points": {"sizes_of_spin_moments_μB": {"Mn": 3.79}}, "list_of_orders": [{"order": "the ground state's order (spins opposed in half of the Mn–Mn pairs at 3.80 Å and none at 3.84 Å)", "energy_meV_per_magnetic_atom": -34}, {"order": "spins opposed in half of the Mn–Mn pairs at 3.80 Å and all at 3.84 Å", "energy_meV_per_magnetic_atom": -23}, {"order": "spins opposed in half of the Mn–Mn pairs at 3.80 Å and half at 3.84 Å", "energy_meV_per_magnetic_atom": -9.1}, {"order": "parallel spins", "energy_meV_per_magnetic_atom": 0}, {"order": "spins opposed in all of the Mn–Mn pairs at 3.80 Å and none at 3.84 Å", "energy_meV_per_magnetic_atom": 59}]}, "ground_state": {"method": "r²SCAN", "program": "dft", "energy_above_hull_meV_per_atom": 33}, "notes_on_the_results": {"notes": ["By their coarse meshes of k-points, the list's energies can be several meV off.", "The crystal lies 33 meV per atom above another structure of this formula, one built by analogy in space group Fm-3m.", "Spins are opposed in 1/3 of the Mn–Mn pairs at 3.81 Å and in 2/3 at 5.38 Å. The spins form alternating (100) layers, 3.8 Å apart.", "This is the lowest state found from seven collinear starts. The list's distances and energies, per Mn, are from rougher runs with fewer k-points, on the structure relaxed from parallel spins. With the two compared states relaxed and with the full k-points, this state lies 37 meV per Mn below parallel spins. The list leaves out further states, from +45 up.", "In its magnetic order, a distortion strains the crystal by up to 1.0%, which is averaged out in the structure that is given."]}}